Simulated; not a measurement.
{"formula": "Na2ThAs2", "space_group": "P-3m1", "property": "band gap", "method": {"name": "HSE06, without phonons or spin–orbit coupling, but for the values that name the coupling", "program": "dft", "known_error": "In our tests on 150 semiconductors to which it gave 1 to 4 eV, HSE06 missed the measured gap by 0.3 eV on average, and was up to about 1 eV too narrow in ionic ones."}, "notes": ["HSE06's band edges were sought on its k-mesh, at points where the ground state's bands lie at or near their edges, and where its own levels pointed to a narrower gap. So a place that symmetry doesn't fix is usually taken from those bands, and is only rough.", "The change that spin–orbit coupling makes to the gap is from HSE06 made self-consistent with it.", "In our tests on 16 gaps under 4 eV, HSE06 with the coupling was 0.2 eV narrower than measured on average, and it can be 1 eV narrower in an ionic crystal.", "Coordinates of k are in the reciprocal axes of the conventional cell."], "values": {"band_gap_eV": 1.8, "gap_type": "indirect", "valence_top_at": "near k = (0.13, 0.13, 0)", "conduction_bottom_at": "near k = (0, 0.35, 0.45)", "least_direct_gap_eV": 2.09, "least_direct_gap_at": "near k = (0.32, 0, 0.39)", "band_gap_with_spin_orbit_eV": 1.67, "least_direct_gap_with_spin_orbit_eV": 2.02}, "structure": {"cell": {"a": 4.477, "c": 7.509}, "sites": [["Na", "2d", "1/3", "2/3", 0.3795], ["Th", "1a", 0, 0, 0], ["As", "2d", "1/3", "2/3", 0.7924]], "relaxed_in": "r²SCAN+rVV10", "starting_structure": "a calculated one from the Alexandria database"}, "ground_state": {"method": "r²SCAN+rVV10", "program": "dft", "energy_above_hull_meV_per_atom": 0, "band_gap_eV": 1.6, "band_gap_with_spin_orbit_eV": 1.52, "magnetic_order": "none"}, "run_times": {"this_property": ["HSE06 single point with band energies, 2 runs (5 atoms): 10 s (36 k-points, bands at 3 k-points) and 20 s (75 k-points, bands at 7 k-points) on 16 vCPUs (Intel Xeon).", "HSE06+SOC single point with band energies (5 atoms, 36 k-points, bands at 3 k-points): 76 s on 16 vCPUs (Intel Xeon).", "Together these used 28 vCPU-minutes."]}}